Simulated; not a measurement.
{"formula": "C4H6N7NaO2", "space_group": "P2_1/c", "property": "effective masses", "method": {"name": "r²SCAN+rVV10 without spin–orbit coupling or phonons, as the bare bands' conductivity masses, averaged over each edge's carriers at 300 K", "program": "The DFT code and BoltzTraP2 26.3.1"}, "notes": ["A carrier's mass is the harmonic mean over directions.", "The distance to the next band is the least at one k-point, among the states within 0.1 eV of the edge.", "A density-of-states mass gives the effective density of states at 300 K, and can lie under the conductivity mass where a band isn't parabolic.", "Values are capped at 50 mₑ. A heavier mass is only rough, and the interpolation's noise can make it far too light.", "Coordinates of k are in the reciprocal axes of the conventional cell.", "The remaining notes are on the crystal's structure and ground state.", "The gap in r²SCAN+rVV10 is typically 20 to 30% too narrow, by our tests."], "caution": "Some of these results are doubtful; see the notes after them.", "structure": {"cell": {"a": 7.972, "b": 6.94, "c": 14.892, "beta": 114.51}, "sites": [["Na", "4e", 0.1019, 0.2459, 0.0211], ["C", "4e", 0.2726, 0.1119, 0.87], ["C", "4e", 0.3309, 0.6735, 0.9516], ["C", "4e", 0.3659, 0.0028, 0.7351], ["C", "4e", 0.4754, 0.7356, 0.5356], ["O", "4e", 0.1113, 0.9475, 0.1077], ["O", "4e", 0.3429, 0.1375, 0.6618], ["N", "4e", 0.074, 0.5557, 0.8543], ["N", "4e", 0.1619, 0.6301, 0.9447], ["N", "4e", 0.1846, 0.5544, 0.8092], ["N", "4e", 0.3512, 0.1991, 0.9567], ["N", "4e", 0.3477, 0.6283, 0.8686], ["N", "4e", 0.3915, 0.0951, 0.8283], ["N", "4e", 0.4458, 0.6742, 0.6121], ["H", "4e", 0.1357, 0.5369, 0.6776], ["H", "4e", 0.1328, 0.0606, 0.8349], ["H", "4e", 0.2283, 0.6045, 0.6104], ["H", "4e", 0.2429, 0.5859, 0.2145], ["H", "4e", 0.4584, 0.1389, 0.6507], ["H", "4e", 0.4874, 0.5866, 0.2509]], "relaxed_in": "r²SCAN+rVV10", "starting_structure": "a measured one from the Crystallography Open Database"}, "values": {"electron_mass_mₑ": 8.4, "electron_masses_by_direction_mₑ": {"along b": 6.2, "normal to the ab plane": 6.6, "along a": 22}, "electron_density_of_states_mass_mₑ": 6.5, "effective_density_of_conduction_states_at_300_K_per_cm3": 4.1e+20, "conduction_bottom_at": "Γ", "distance_to_the_next_conduction_band_eV": 0.0, "hole_mass_mₑ": 5.8, "hole_masses_by_direction_mₑ": {"along b": 2.0, "normal to the ab plane": "over 50", "along a": "over 50"}, "hole_density_of_states_mass_mₑ": 11, "effective_density_of_valence_states_at_300_K_per_cm3": 9.7e+20, "valence_top_at": "zone-boundary point k = (0, 0.5, 0)", "distance_to_the_next_valence_band_eV": 0.0}, "ground_state": {"method": "r²SCAN+rVV10", "program": "dft", "energy_above_hull_meV_per_atom": 222, "magnetic_order": "none"}, "notes_on_the_results": {"notes": ["Holes, whose edge lies at the zone-boundary point k = (0, 0.5, 0): 2.00 mₑ along b, 120 normal to the ab plane and 260 along a, with a harmonic mean of 5.85. Their density-of-states mass, with all bands and valleys, is 11.5 mₑ. Two bands meet at the edge, to within 5 meV."], "on_the_method": {"known_error": "We have no test on bands as narrow as its electrons' and holes', whose masses depend strongly on the functional, and whose real carriers often hop as small polarons."}}, "run_times": {"this_property": ["r²SCAN+rVV10 single point with band energies, 6 runs (80 atoms, 18 k-points): from 12 s (bands at 1 k-point) to 95 s (bands at 320 k-points) on 16 vCPUs (AMD EPYC), summing to 5.5 min.", "BoltzTraP2, band interpolation and Boltzmann transport (80 atoms, 8 bands, 314 irreducible k-points): 3 s on 4 vCPUs (AMD EPYC).", "Together these used 88 vCPU-minutes."]}}